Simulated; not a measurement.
{"formula": "YMg4Zn2", "space_group": "P4_2/mnm", "property": "Bader charges", "method": {"name": "r²SCAN, with Bader's analysis of the density", "program": "our DFT code", "known_error": "In our tests on over 100 crystals, our DFT code's and VASP's mean charges of an element differed by 0.01 e in the median, and by about 0.3 e at most, in perchlorates, where our DFT code's match a calculation with all the electrons."}, "notes": ["A Bader charge is not an oxidation state: in a salt it's usually smaller, and in an alloy it also counts how the atoms share the space.", "Our own script averages the atoms' charges, and gives any maximum of the density on a bond between two like atoms of a non-metal or metalloid to those atoms.", "Electrons between the atoms, as in an electride, count as an atom's unless the density has a maximum there."], "caution": "The crystal's structure or ground state is in some doubt; see the notes after the results.", "values": {"mean_charges_e": {"Y": 1.58, "Mg": 1.27, "Zn": -3.17}, "mean_basin_volumes_Å3": {"Y": 19.8, "Mg": 9.0, "Zn": 44.7}, "electrons_outside_the_atoms_per_formula_unit": 0.33}, "structure": {"cell": {"a": 8.189, "c": 4.425}, "sites": [["Y", "2a", 0, 0, 0], ["Mg", "8i", 0.1608, 0.5937, 0], ["Zn", "4f", 0.2895, 0.2895, 0]], "relaxed_in": "r²SCAN", "starting_structure": "a calculated one from the Alexandria database"}, "ground_state": {"method": "r²SCAN", "program": "our DFT code", "energy_above_hull_meV_per_atom": 59, "magnetic_order": "none"}, "notes_on_the_results": {"notes": ["The density has maxima away from the nuclei, whose 0.33 electrons per formula unit belong to no atom.", "The basins leave out 2% of the cell, where the density is under 0.001 electrons per bohr³ or belongs to no atom.", "The remaining notes are on the crystal's structure and ground state.", "Started from a learned potential's guess instead, DFT relaxes the crystal into another form, with space group P4_2/mnm and 21.42 Å³ per atom, which is 19 meV per atom lower, and which the energy above the hull doesn't count."]}, "run_times": {"this_property": ["Our DFT code, r²SCAN single point with Bader charges (14 atoms, 300 k-points): 67 s on 4 vCPUs (Intel Xeon)."]}}